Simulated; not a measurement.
{"formula": "YPoI", "space_group": "Pmmn", "property": "effective masses", "method": {"name": "r²SCAN+rVV10 without spin–orbit coupling or phonons, as the bare bands' conductivity masses, averaged over each edge's carriers at 300 K", "program": "The DFT code and BoltzTraP2 26.3.1", "known_error": "Without spin–orbit coupling, masses in compounds of Tl, Pb, Bi, Po or At can be far off, and in our tests on two lead chalcogenides were about four times the measured ones or more."}, "notes": ["The layers lie in the ab plane.", "A carrier's mass is the harmonic mean over directions.", "The distance to the next band is the least at one k-point, among the states within 0.1 eV of the edge.", "Spin–orbit coupling on its heavy atoms can change the masses markedly.", "Values are capped at 50 mₑ. A heavier mass is only rough, and the interpolation's noise can make it far too light.", "Coordinates of k are in the reciprocal axes of the conventional cell.", "The remaining notes are on the crystal's structure and ground state.", "Nearly all the compounds of Po from which the hull is built are copies of like elements' compounds, so a missing competing phase is likelier than usual.", "The ground state's two gaps alone don't show whether spin–orbit coupling has inverted the bands.", "Without spin–orbit coupling, the gap in r²SCAN+rVV10 of a compound of Pb, Bi or Po can be far wider than the real one, as it is in PbTe and Bi₂Te₃.", "With spin–orbit coupling a gap in r²SCAN+rVV10 is usually too narrow, unless the bands are inverted, so it needn't be nearer the real one than the gap without."], "caution": "Some of these results are doubtful; see the notes after them.", "values": {"electron_mass_mₑ": 0.63, "electron_masses_by_direction_mₑ": {"along b": 0.42, "along a": 0.68, "along c": 1.2}, "electron_mass_within_layers_mₑ": 0.52, "electron_density_of_states_mass_mₑ": 1.2, "effective_density_of_conduction_states_at_300_K_per_cm3": 3.4e+19, "conduction_bottom_at": "zone-boundary point k = (0.5, 0, 0)", "distance_to_the_next_conduction_band_eV": 0.0, "hole_mass_mₑ": 0.47, "hole_masses_by_direction_mₑ": {"along a": 0.22, "along b": 0.53, "along c": "over 50"}, "hole_mass_within_layers_mₑ": 0.31, "hole_density_of_states_mass_mₑ": 1.2, "effective_density_of_valence_states_at_300_K_per_cm3": 3.1e+19, "valence_top_at": "zone-boundary point k = (0, 0, 0.5)", "distance_to_the_next_valence_band_eV": 0.28}, "structure": {"origin_choice": 2, "cell": {"a": 4.35, "b": 6.254, "c": 8.656}, "sites": [["Y", "2a", 0.25, 0.25, 0.1328], ["Po", "2b", 0.25, 0.75, 0.1316], ["I", "2b", 0.25, 0.75, 0.6219]], "relaxed_in": "r²SCAN+rVV10", "starting_structure": "a guess, made by putting other elements into another crystal's structure, with its cell estimated from like compounds, by learned potentials and a fit to DFT's volumes"}, "ground_state": {"method": "r²SCAN+rVV10", "program": "dft", "energy_above_hull_meV_per_atom": 10, "magnetic_order": "none"}, "notes_on_the_results": {"notes": ["Two bands meet at the conduction bottom, to within 5 meV.", "Holes, whose edge lies at the zone-boundary point k = (0, 0, 0.5): 0.22 mₑ along a, 0.53 along b and 60 along c, with a harmonic mean of 0.47. Within the layers the mass runs from 0.22 mₑ along a to 0.53 along b, with a harmonic mean of 0.31. Their density-of-states mass, with all bands and valleys, is 1.16 mₑ. At the edge's own wavevector, the next band lies 0.61 eV lower. Among the states within 0.1 eV of the edge, that vertical distance falls to about 0.28 eV.", "With spin–orbit coupling the valence top is at Γ, so the holes' masses may differ from these."]}, "run_times": {"this_property": ["r²SCAN+rVV10 single point with band energies, 2 runs (6 atoms, 54 k-points): 22 s (bands at 1 k-point) and 44 s (bands at 48 k-points) on 4 vCPUs (Intel Xeon).", "r²SCAN+rVV10 single point with band energies, 5 runs (6 atoms, 54 k-points): from 9 s (bands at 320 k-points) to 39 s (bands at 249 k-points) on 16 vCPUs, summing to 1.7 min.", "BoltzTraP2, band interpolation and Boltzmann transport (6 atoms, 5 bands, 710 irreducible k-points): 18 s on 4 vCPUs (AMD EPYC).", "Together these used 33 vCPU-minutes."]}}